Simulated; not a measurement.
{"formula": "LaHf2F11", "space_group": "Ibam", "property": "lattice thermal conductivity", "of": {"temperature_K": 600}, "method": {"name": "the phonons' Boltzmann equation with three-phonon, four-phonon and isotope scattering, and wave-like tunnelling between branches, on forces from r²SCAN", "program": "The DFT code, phono3py 4.13 and FourPhonon 1.3, with our own scripts for the force constants", "known_error": "In our tests near 300 K, some in PBEsol, crystals that were too anharmonic for this method or had imaginary modes came out at 0.3 to 4 times the measured value."}, "notes": ["The crystal is taken as perfectly ordered, and any mixing of its elements on one kind of site, as in a solid solution, would usually lower the conductivity, and greatly if their masses differ widely.", "An element's sites are numbered in the order in which the structure lists them.", "Wavevectors q are in the reciprocal axes of the conventional cell.", "The values leave out spin–orbit coupling.", "The remaining notes are on the crystal's structure and ground state.", "The gap of a halide in r²SCAN is typically 25 to 35% too narrow, by our tests."], "caution": "Some of these results are doubtful; see the notes after them.", "values": {"conductivity_W_per_m_K": null}, "structure": {"cell": {"a": 7.76, "b": 10.089, "c": 11.146}, "sites": [["La", "4a", 0, 0, 0.25], ["Hf", "8j", 0.1314, 0.3196, 0], ["F", "4d", 0.5, 0, 0], ["F", "8j", 0.1314, 0.7196, 0], ["F", "16k", 0.1022, 0.1879, 0.1351], ["F", "16k", 0.238, 0.0768, 0.3732]], "relaxed_in": "r²SCAN", "starting_structure": "a calculated one from the Materials Project"}, "ground_state": {"method": "r²SCAN", "program": "dft", "energy_above_hull_meV_per_atom": 8, "magnetic_order": "none"}, "notes_on_the_results": {"notes": ["The conductivity isn't settled, since at 600 K the calculated widths of its phonons are on average 17.3% of their frequencies, counting none as over 100%, and we trust this perturbation theory only up to 8%. Without four-phonon scattering, whose calculated rates are unsure once they are so high, the mean width would be 9.1%. The fitted force constants give no imaginary phonon.", "The solution itself came to 0.85 W/(m K), as a mean over directions. That and the figures below may be far off, and count as no values. In our tests, crystals that were too anharmonic mostly came out at 0.4 to 0.9 times their measured conductivities, but CuI at 4 times. The force constants were fitted to the forces in 50 randomly displaced supercells, with Born charges found by perturbation theory with r²SCAN.", "By direction, the solution came to 1.01 W/(m K) along a, 0.96 along b and 0.59 along c.", "The heat capacity is 2.54 MJ/(m³ K). In displacements as large as classical thermal motion's, the cubic forces are 24% of the harmonic ones. The strongest bonds set that figure, which says little of a loosely held atom. Over all the modes, most of which carry little heat, the phonons' widths are on average 17.3% of their frequencies, and would be 9.1% without four-phonon scattering. Four-phonon collisions make 34% of the scattering of those that carry the heat.", "Half of the heat is carried by phonons below 60 cm⁻¹, and nine tenths below 278, in a spectrum that reaches 650 and whose widest gap runs from 359 to 404. Half is carried by free paths of over 0.58 nm, in modes that hold 2.3% of the heat capacity. Half is carried by phonons that are faster than 1.9 km/s, and half by those that live longer than 0.36 ps. These medians follow whichever modes still carry the heat, so more scattering can raise them.", "By frequency, in steps of 50 cm⁻¹ from zero, the shares of the heat are 42, 18, 13, 9, 6, 6 and 3%, with 4% above 350. By branch, counted from the lowest at each wavevector, the first 6 carry 11, 24, 4, 6, 7 and 2%, and the other 78 together 46%.", "These are the 8 modes with the largest shares of the heat on this mesh of 250 wavevectors, each with its number of equivalent wavevectors, its frequency, speed and lifetime, and their joint share: branch 2 at q = (0, 1/5, 0), ×2, 22 cm⁻¹, 3.3 km/s, 9.2 ps, 5.3%; branch 2 at q = (0, 1/5, 1/5), ×4, 28 cm⁻¹, 2.9 km/s, 6.2 ps, 4.7%; branch 2 at q = (0, 0, 1/5), ×2, 18 cm⁻¹, 3.0 km/s, 10 ps, 4.1%; branch 1 at q = (0, 1/5, 1/5), ×4, 20 cm⁻¹, 2.2 km/s, 7.5 ps, 3.3%; branch 2 at q = (1/5, 1/5, 0), ×4, 33 cm⁻¹, 2.8 km/s, 2.8 ps, 2.5%; branch 5 at q = (1/5, 0, 0), ×2, 50 cm⁻¹, 5.3 km/s, 1.1 ps, 2.4%; branch 1 at q = (0, 1/5, 0), ×2, 19 cm⁻¹, 2.7 km/s, 5.8 ps, 2.2%; branch 1 at q = (0, 0, 1/5), ×2, 16 cm⁻¹, 2.7 km/s, 6.1 ps, 2.0%. The modes nearest Γ also stand for the longer waves that the mesh misses, so their shares, and those of the lowest frequencies, depend on the mesh. The four-phonon rates are sampled at random, so the lifetime and share of a mode that is scattered mostly that way can be far off.", "It would be 23% higher without four-phonon scattering, the same with one isotope of each element, and the same by relaxation times, which treat every collision as resisting the flow. Tunnelling between modes gives 72% of it, or 0.62 W/(m K), which is left out of the shares of the heat above. Our own correction for the longest sound waves, which phono3py's mesh samples poorly, gives 3% of the conductivity. In grains of 100 nm, whose walls scatter every phonon, it is 0.84 W/(m K), or 99% as much. That includes 0.62 W/(m K) of tunnelling, which was calculated again with the walls' scattering added to the modes' widths. Of the heat in those grains, tunnelling aside, half is carried below 67 cm⁻¹ and nine tenths below 284, and the lowest three branches carry 36%. With tunnelling, the conductivity within such a grain is 1.01 W/(m K) along a, 0.93 along b and 0.58 along c. Tunnelling isn't calculated again for the mean values without four-phonon scattering and with one isotope of each element, but is held at 0.62 W/(m K).", "By the fitted force constants, the lowest optical mode at Γ is 32 cm⁻¹, with 92% of its kinetic energy on F (62% on F3 and 18% on F4); and the lowest mode of the waves that double the cell, at q = (1/2, 0, 1/2), is 36 cm⁻¹, with 75% of its kinetic energy on F (42% on F3 and 27% on F4) and 18% on Hf. Under 40 cm⁻¹ the fit can be off by tens of cm⁻¹, and can hide a weak instability. A mode can be low because its atoms are heavy, so these shares needn't show which atom is held most loosely.", "At 600 K its phonons are strongly damped. Heat then also shifts their frequencies, which is left out, and can change the value by a third or more.", "A separate calculation of its harmonic spectrum, by frozen waves, found no imaginary mode at its own wavevectors."]}, "run_times": {"this_property": ["Drawing of randomly displaced supercells: 2 s on 4 vCPUs (AMD EPYC).", "r²SCAN single point, 54 runs: from 11 s (140 atoms, 1 k-point) to 45 s (112 atoms, 2×2×2 k-mesh) on 16 vCPUs, summing to 20 min.", "r²SCAN DFPT permittivity and Born charges with their ground state (28 atoms, 3×3×3 k-mesh, further k-points of its own for the field's response): 28 s on 16 vCPUs (AMD EPYC).", "phono3py and FourPhonon, phonon Boltzmann transport with three-phonon scattering and randomly sampled four-phonon processes, after a fit of force constants to given forces (28 atoms, 250 three-phonon q-points): 4.7 min on 16 vCPUs (AMD EPYC).", "Together these used 6.7 vCPU-hours."]}}